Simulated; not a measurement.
{"formula": "ZrCr2", "space_group": "Fd-3m", "property": "relaxed structure and ground state", "method": {"name": "vdW-DF3-opt2", "program": "VASP 6.6.1", "in_general": "The crystal is relaxed with density functional theory in VASP, a plane-wave PAW code, using vdW-DF3-opt2, a nonlocal van der Waals functional, with spin. DFT starts from a learned potential's guess (PET-MAD or PET-OMat) where that lies near the starting structure, and from the starting structure too where the guess goes far. A few collinear magnetic orders are tried wherever a moment survives, and the relaxation keeps the starting symmetry unless such an order lowers it. All this is at 0 K, for perfectly ordered crystals, without zero-point energy, spin–orbit coupling or a Hubbard U. VASP gives the energies, forces and stresses, and our own optimiser moves the atoms and the cell, with the stress corrected for the finite cutoff."}, "structure": {"origin_choice": 2, "cell": {"a": 7.082}, "sites": [["Zr", "8a", 0.125, 0.125, 0.125], ["Cr", "16d", 0.5, 0.5, 0.5]], "relaxed_in": "vdW-DF3-opt2", "starting_structure": "a measured one from the Crystallography Open Database", "before_relaxation": {"space_group": "Fd-3m", "origin_choice": 2, "cell": {"a": 7.215}, "sites": [["Zr", "8a", 0.125, 0.125, 0.125], ["Cr", "16d", 0.5, 0.5, 0.5]]}}, "values": {"volume_Å3_per_atom": 14.8, "density_g_per_cm3": 7.3, "formation_energy_eV_per_atom": -0.041, "band_gap_eV": 0.0, "magnetic_order": "none"}, "measured": ["Measured at an unlisted temperature: a = 7.215 Å (Doklady Akademii Nauk SSSR 161, 1378, 1965; COD 1524738). The relaxed volume is 5.4% smaller."], "notes_on_the_results": {"notes": ["Relaxed ZrCr₂: space group Fd-3m, 6 atoms in the primitive cell, 14.80 Å³ per atom, 7.30 g/cm³", "Neighbours: Zr has 12 Cr at 2.94 Å and 4 Zr at 3.07 Å. Cr has 6 Cr at 2.50 Å and 6 Zr at 2.94 Å [icosahedron].", "Formation energy: −0.041 eV per atom, from hcp Zr (space group P6_3/mmc) and antiferromagnetic bcc Cr (space group Im-3m).", "Magnetism: no moments. No lower state came from starting with parallel or opposed spins.", "Band gap (vdW-DF3-opt2): none, so it is a metal. The density of states at the Fermi level, averaged over about 0.1 eV, is 0.62 per eV per atom."]}, "run_times": {"this_calculation": ["VASP, vdW-DF3-opt2 single point, 16 runs: from 25 s (6 atoms, 432 k-points, light settings) to 6.5 min (12 atoms, 256 k-points, spin-polarised, light settings) on 16 vCPUs, summing to 36 min.", "The learned potential PET-OMat, finite-difference Hessian to precondition DFT's relaxation (6 atoms): 7 s on 4 vCPUs (Intel Xeon).", "VASP, vdW-DF3-opt2 relaxation (6 atoms, 6×6×6 k-mesh, 2 steps): 79 s on 16 vCPUs (Intel Xeon).", "VASP, vdW-DF3-opt2 single point with band energies (6 atoms, 8×8×8 k-mesh, bands at 68 k-points): 2.0 min on 16 vCPUs (Intel Xeon).", "Together these used 10 vCPU-hours."]}}